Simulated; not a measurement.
{"formula": "ZrFe", "space_group": "Pm-3m", "property": "magnetic ground state among collinear orders", "method": {"name": "r²SCAN", "program": "dft", "known_error": "On metals of V to Ni other than oxides and halides in our tests, it told rightly whether a magnet has a net moment or is an antiferromagnet in 82 of 96, made strong magnets' net moments 14% too large on average, and gave moments to 13 of 22 that have no magnetic order. Its competing phases and elements may have used any of our builds. Put on one zero, their energies agreed within 0.13 meV per atom in nine of ten, but about one magnetic run in fifty ended in another state."}, "notes": ["The moments are spins alone, and a site's is that within a sphere whose radius is about 0.4 of its atom's shortest bond.", "r²SCAN puts the magnetic metals Cr, Fe and Co too low in energy beside many of their compounds, so one that has been made can seem unstable, most of all where that element is among its competing phases.", "Plain r²SCAN's moments in the antiferromagnetic metals that we tested were about right where the measured ones are large, but 1 to 2 μB too high where those are about 2 μB or less. Plain r²SCAN also gives moments, small or large, to many metals that have no magnetic order."], "caution": "Some of these results are doubtful; see the notes after them.", "values": {"magnetic_order": "antiferromagnetic", "kind_of_order_is_decided_in_this_method": true, "net_moment_μB_per_formula_unit": 0.0, "site_moments_μB": {"Fe": [1.48, -1.48]}, "list_of_orders": [{"order": "the ground state's order (spins opposed in 1/3 of the Fe–Fe pairs at 3.22 Å and 2/3 at 4.55 Å)", "energy_meV_per_magnetic_atom": -2.2}, {"order": "parallel spins on Fe with Zr opposed (1.9 μB on Fe)", "energy_meV_per_magnetic_atom": 0}, {"order": "spins opposed in 1/6 of the Fe–Fe pairs at 3.22 Å and 1/3 at 4.55 Å", "energy_meV_per_magnetic_atom": 27}, {"order": "spins opposed in 1/3 of the Fe–Fe pairs at 3.22 Å and half at 4.55 Å", "energy_meV_per_magnetic_atom": 66}, {"order": "spins opposed in all of the Fe–Fe pairs at 3.22 Å and none at 4.55 Å (0.8 μB on Fe)", "energy_meV_per_magnetic_atom": 122}]}, "structure": {"cell": {"a": 3.185}, "sites": [["Zr", "1a", 0, 0, 0], ["Fe", "1b", 0.5, 0.5, 0.5]], "relaxed_in": "r²SCAN", "starting_structure": "a calculated one from the Open Quantum Materials Database"}, "ground_state": {"method": "r²SCAN", "program": "dft", "energy_above_hull_meV_per_atom": 119}, "notes_on_the_results": {"notes": ["By their coarse meshes of k-points, the list's energies can be several meV off.", "Spins are opposed in 1/3 of the Fe–Fe pairs at 3.19 Å and in 2/3 at 4.50 Å. The spins form alternating (100) layers, 3.2 Å apart.", "This is the lowest state found from 12 collinear starts. The list's distances and energies, per Fe, are from rougher runs with fewer k-points, on the structure relaxed from parallel spins. With the two compared states relaxed and with the full k-points, this state lies 13.2 meV per Fe below the state whose large Fe spins are parallel. The list leaves out further states, from +86 up.", "In its magnetic order, a distortion strains the crystal by up to 1.0%, which is averaged out in the structure that is given."]}}